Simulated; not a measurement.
{"material": "amorphous C₅₃H₄₇ at 1.947 g/cm³", "family": "covalent amorphous films", "design": {"base": "C", "second": "H", "second_percent": 47, "third": null, "third_percent": 0, "fourth": null, "fourth_percent": 0, "packing": 84}, "nominal_atomic_percent": {"C": 53.0, "H": 47.0}, "method": "Learned potentials (NEPs) cooled 6 melts of about 149 atoms (starting temperature 4000 K) at 8.8 to 35 K/ps, at the design's density. Of several coolings of each, the amorphous one of lowest energy was annealed by the learned potential PET-MAD. The amorphous ones were 5 from NEP89. r²SCAN+rVV10 then relaxed each glass's atoms at 0 K. Springs hindered gas molecules from forming while it was hot, and where there is Si they also hinder any O from bonding to C or H. The density is an input. So fast a quench leaves far more dangling bonds than a real film has, and the composition may really crystallise or unmix. VASP then calculated the cells in r²SCAN+rVV10 at one k-point, without spin. A cell counts as relaxed if no force is over 0.15 eV/Å. A learned potential proposes how the ions follow a strain or a field, and directions in which it slides are pinned. That can leave one cell's modulus a fifth too high. The moduli are Voigt's averages, an upper bound. Neighbours are counted within 0.4 Å of the sum of their covalent radii but not across four-membered rings, and their means are over the atoms other than hydrogen. The mean bond length averages each kind of bond's median, and leaves out bonds to hydrogen. The formation energy is from the elements' crystals and molecules, whose runs had their own cutoff and k-meshes, with no correction. The electrons' responses are plain r²SCAN's. The spectrum is of independent electrons on a finer mesh, with the empty bands raised by HSE06's shift. The index is at 633 nm, from ε∞ in a finite field, with that spectrum's dispersion. A defect's absorption can pull a cell's index below √ε∞.", "check_against_measurements": {"summary": "Against measurements on deposited films, at their measured densities, this method's mean error, and its root-mean-square error in a change, were: Young's modulus 15% high and 31% (9 cases, and 4 with no value); index 31% high and 76% (10 cases, and 7 with no value); dielectric constant κ 4% low and 23% (13 cases, and 1 with no value). Over amorphous materials of all sorts, they were 1% high and 2% for 50 bond lengths, and 1% high and 13% for 53 coordination numbers. The index did no better than predicting no change. No formation energy or thermal conductivity was compared.", "properties": {"Young's modulus": {"bar": "missed, with an error in a change of 31%, against a bar of 22% and 143% for predicting no change", "least_change_taken_as_resolved": "37%"}, "dielectric constant κ": {"bar": "missed, with an error in a change of 23%, against a bar of 15% and 40% for predicting no change", "least_change_taken_as_resolved": "27%"}, "mean bond length": {"bar": "missed, with an error in a change of 2.7% among films, against a bar of 2% and 22% for predicting no change", "least_change_taken_as_resolved": "4%"}, "mean coordination number": {"bar": "missed, with an error in a change of 13% (15% among films), against a bar of 10% and 69% for predicting no change", "least_change_taken_as_resolved": "17%"}}, "failed": {"refractive index": "an error in a change of 76%, against a bar of 3.5% and 18% for predicting no change"}}, "caution": "Some of these results are doubtful; see the notes after them.", "density_g_per_cm3": {"mean": 1.947, "standard_error": 0.0, "cells": 5}, "youngs_modulus_gpa": {"mean": 156.878, "standard_error": 6.839, "cells": 5}, "mean_coordination": {"mean": 3.539, "standard_error": 0.032, "cells": 5}, "mean_bond_length_angstrom": {"mean": 1.485, "standard_error": 0.002, "cells": 5}, "formation_energy_ev_per_atom": {"mean": 0.129, "standard_error": 0.011, "cells": 5}, "pressure_gpa": {"mean": 13.769, "standard_error": 0.695, "cells": 5}, "reuss_lower_bound_on_youngs_modulus_gpa": 131.967, "neighbours": {"C": {"C": {"number": 2.653, "median_distance_angstrom": 1.485}, "H": {"number": 0.886, "median_distance_angstrom": 1.086}}, "H": {"C": {"number": 1.0, "median_distance_angstrom": 1.086}}}, "notes_on_the_results": {"remarks": ["1 of the 6 melts ended with crystallites or stacked layers, and is left out.", "Cell 1 gave no response to a field. Its gap in r²SCAN is under 0.25 eV, which is too narrow for a finite field.", "Cell 2 gave no response to a field. The electrons didn't reach self-consistency.", "Cell 3 gave no response to a field. The electrons didn't reach self-consistency.", "Cell 4 gave no response to a field. Its gap in r²SCAN is under 0.25 eV, which is too narrow for a finite field.", "HSE06's highest filled and lowest empty levels at Γ, which may be a defect's, lie 0.45, 0.70, 0.64, 0.38 eV apart in the cells. It puts the six levels on each side of the gap 0.69 eV further apart, on average, than r²SCAN does."]}, "run_times": ["melt and quenches on learned NEPs in LAMMPS, and an anneal on PET-MAD-S 1.6, 6 runs (149 atoms): 6,133 to 12,283 s each on 4 vCPUs (AMD EPYC, Intel Xeon).", "r²SCAN+rVV10 relaxation in VASP, 5 runs (149 atoms): 348 to 830 s each on 16 vCPUs (AMD EPYC, Intel Xeon).", "a step, with no result, 4 runs: 49 to 3,707 s each on 16 vCPUs (AMD EPYC, Intel Xeon).", "r²SCAN+rVV10 elastic constants in VASP, 5 runs (149 atoms): 849 to 3,206 s each on 16 vCPUs (AMD EPYC, Intel Xeon).", "HSE06 levels in VASP, 4 runs (149 atoms): 96 to 643 s each on 16 vCPUs (AMD EPYC).", "r²SCAN optical spectrum in VASP, 4 runs (149 atoms): 240 to 1,058 s each on 16 vCPUs (AMD EPYC, Intel Xeon)."]}